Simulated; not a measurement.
{"formula": "SnO2", "space_group": "P4_2/mnm", "property": "electric field gradients and quadrupole couplings", "method": {"name": "r²SCAN", "program": "dft", "known_error": "In our tests on 74 crystals, 83 quadrupole couplings of various elements lay typically 10% from the measured ones, and within 25% four times in five, though small ones can be far off."}, "notes": ["The gradients are for atoms at rest. Vzz is the tensor's principal value of largest size. A coupling is the size of eQVzz/h, for the isotope's tabulated quadrupole moment Q (Stone, IAEA, INDC(NDS)-0833, 2021).", "Spin–orbit coupling is left out, which can move the gradients at and beside Sn. In our tests it moved some heavy elements' by next to nothing, and Bi's in Bi₂Se₃ by over half.", "The remaining notes are on the crystal's structure and ground state.", "The gap of an oxide of Zn, Cd, In or tetravalent Sn in r²SCAN is often half the real one."], "values": {"sites": {"Sn": {"Vzz_1e21_V_per_m2": 5.41, "asymmetry": 0.71}, "O": {"Vzz_1e21_V_per_m2": -10.5, "asymmetry": 0.12, "Vzz_axis": "at right angles to c", "isotope": "17O", "quadrupole_coupling_size_MHz": 6.48, "highest_NQR_line_MHz": 1.94}}}, "structure": {"cell": {"a": 4.76, "c": 3.201}, "sites": [["Sn", "2a", 0, 0, 0], ["O", "4f", 0.3059, 0.3059, 0]], "relaxed_in": "r²SCAN", "starting_structure": "a measured one from the Crystallography Open Database"}, "ground_state": {"method": "r²SCAN", "program": "dft", "energy_above_hull_meV_per_atom": 0, "magnetic_order": "none"}, "notes_on_the_results": {"notes": ["By Löwdin's projections, O's p orbital along the axis of Vzz holds 1.88 electrons, and the two across it 1.61 each on average. These counts move charge from anions to cations, so they compare only between sites with like neighbours, and to about 0.03 electron. They can explain a change of tens of percent in a gradient, but no smaller one."]}, "run_times": {"this_property": ["r²SCAN single point with electric field gradients (6 atoms, 504 k-points): 4 s on 4 vCPUs (Intel Xeon 6975P-C).", "r²SCAN single point (6 atoms, 504 k-points): 4 s on 4 vCPUs (AMD EPYC).", "Together these used 32 vCPU-seconds."]}}